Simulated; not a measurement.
{"formula": "YbMg2Cu9", "space_group": "P6_3/mmc", "property": "orbital make-up of the electronic states", "method": {"name": "r²SCAN, with Löwdin's projections of the states", "program": "our DFT code", "known_error": "In our tests on 61 crystals, our DFT code and VASP agreed within 0.05 eV on a centre and 1 point on a share nine times in ten, but another choice of orbitals often changes a share by 10 to 60% of itself, and typically moves a centre by 0.1 eV, or by 0.3 for an early metal's d and 0.7 for a metal's p."}, "notes": ["Our DFT code projects the states on free atoms' orbitals, made orthogonal by Löwdin's method, and our own script averages over energy, so counts and shares are approximate.", "A shell's centre is the mean energy of the middle 80% of its filled states, over all its element's atoms, and its marks are the means around their 10% and 90% points. Its count includes its share of the bonds, so a formally empty shell has one too.", "Energies are from the Fermi level, and states are counted down to −12 eV, or −17 for Yb 5d. A shell may have gaps between its marks, so its centre is a mean and needn't be a level. Weight in a distant band can pull a mark far out, and the centre too.", "Densities of states are of both spins, and are converged to about 5%, except beside narrow peaks and in dips. Those at the Fermi level are averaged over about 0.1 eV, so beside a steep edge they take in its tail.", "The d shell of Yb is wide enough to take in part of the neighbours' states, so its weight in the filled states and at the Fermi level can be too high.", "These states are calculated without spin–orbit coupling, which would split Yb 4f.", "The remaining notes are on the crystal's structure and ground state.", "r²SCAN binds trivalent Yb too weakly, by about 0.6 eV for each Yb atom beyond its usual error, and divalent YbCl₂ by 0.4, in our tests against measurement. It also puts Yb's filled 4f levels too high, which narrows the gap of a compound of divalent Yb or closes it."], "caution": "Some of these results are doubtful; see the notes after them.", "structure": {"cell": {"a": 4.965, "c": 15.983}, "sites": [["Yb", "2c", "1/3", "2/3", 0.25], ["Mg", "4f", "1/3", "2/3", 0.0329], ["Cu", "2a", 0, 0, 0], ["Cu", "2b", 0, 0, 0.25], ["Cu", "2d", "1/3", "2/3", 0.75], ["Cu", "12k", 0.1679, 0.3358, 0.6235]], "relaxed_in": "r²SCAN", "starting_structure": "a calculated one from the Materials Project"}, "values": {"filled_shells": {"Yb 5d": {"electrons_per_atom": 2.3, "centre_eV": -3.59, "lower_mark_eV": -6.4, "upper_mark_eV": -0.5}, "Yb 4f": {"electrons_per_atom": 13.7, "centre_eV": -0.36, "lower_mark_eV": -0.5, "upper_mark_eV": -0.3}, "Cu 3d": {"electrons_per_atom": 9.8, "centre_eV": -3.22, "lower_mark_eV": -4.4, "upper_mark_eV": -2.1}}, "states_at_the_fermi_level_per_eV_per_atom": 0.42, "mean_states_per_eV_per_atom_in_ranges_from_the_fermi_level": {"−1.5 to 0 eV": 1.09, "−0.3 to 0 eV": 0.69, "0 to 0.3 eV": 0.43, "0 to 1.5 eV": 0.38}, "shares_at_the_fermi_level_percent": {"Cu 3d": 17, "Yb 4f": 17, "Yb 5d": 14, "the rest": 52}, "states_at_the_fermi_level_per_eV_per_atom_of_its_element": {"Yb 5d": 0.7, "Yb 4f": 0.83, "Cu 3d": 0.094}}, "ground_state": {"method": "r²SCAN", "program": "our DFT code", "energy_above_hull_meV_per_atom": 0, "magnetic_order": "none"}, "notes_on_the_results": {"notes": ["Within 1.5 eV of the Fermi level the density of states, per eV and atom and averaged over about 0.1 eV, is highest (5.38) at −0.35 eV. It stays above half of that from −0.47 to −0.28 eV. Within 1.5 eV of the Fermi level it is lowest (0.20) at the upper end of that range.", "The rest of the states lies in shells that aren't named, such as most elements' outer s, or in no orbital, as between the atoms. At the Fermi level it is so large that the named shells are a poor description. Most metals' empty p shells aren't projected on, so their neighbours' counts and shares take in part of that weight.", "The remaining notes are on the crystal's structure and ground state.", "Spin–orbit coupling takes the ground state's density of states at the Fermi level from 0.42 to 0.54 per eV per atom."]}, "run_times": {"this_property": ["Our DFT code, r²SCAN single point with density of states (24 atoms, 192 k-points, 1,125-point k-mesh for the density of states): 88 s on 16 vCPUs (Intel Xeon)."]}}